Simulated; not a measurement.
{"formula": "LaPt2B2C", "space_group": "I4/mmm", "property": "orbital make-up of the electronic states", "method": {"name": "r²SCAN, with Löwdin's projections of the states", "program": "our DFT code", "known_error": "In our tests on 61 crystals, our DFT code and VASP agreed within 0.05 eV on a centre and 1 point on a share nine times in ten, but another choice of orbitals often changes a share by 10 to 60% of itself, and typically moves a centre by 0.1 eV, or by 0.3 for an early metal's d and 0.7 for a metal's p."}, "notes": ["Our DFT code projects the states on free atoms' orbitals, made orthogonal by Löwdin's method, and our own script averages over energy, so counts and shares are approximate.", "A shell's centre is the mean energy of the middle 80% of its filled states, over all its element's atoms, and its marks are the means around their 10% and 90% points. Its count includes its share of the bonds, so a formally empty shell has one too.", "Energies are from the Fermi level, and states are counted down to −12 eV, or −17 for La 5d, B 2p and C 2p. A shell may have gaps between its marks, so its centre is a mean and needn't be a level. Weight in a distant band can pull a mark far out, and the centre too.", "Densities of states are of both spins, and are converged to about 5%, except beside narrow peaks and in dips. Those at the Fermi level are averaged over about 0.1 eV, so beside a steep edge they take in its tail.", "The rest of the states lies in shells that aren't named, such as most elements' outer s, or in no orbital, as between the atoms. Most metals' empty p shells aren't projected on, so their neighbours' counts and shares take in part of that weight.", "The d shell of La is wide enough to take in part of the neighbours' states, so its weight in the filled states and at the Fermi level can be too high.", "The f shell of La is empty in the free atom, so its count is mixed in from other states, and its weight in the filled states and at the Fermi level depends much on the projection.", "These states are calculated without spin–orbit coupling, which would split Pt 5d."], "values": {"filled_shells": {"La 5d": {"electrons_per_atom": 1.9, "centre_eV": -3.79, "lower_mark_eV": -10.4, "upper_mark_eV": -0.5}, "La 4f": {"electrons_per_atom": 0.2, "centre_eV": -2.54, "lower_mark_eV": -6.4, "upper_mark_eV": -0.3}, "Pt 5d": {"electrons_per_atom": 8.7, "centre_eV": -4.5, "lower_mark_eV": -7.1, "upper_mark_eV": -2.3}, "B 2p": {"electrons_per_atom": 2.4, "centre_eV": -5.53, "lower_mark_eV": -9.3, "upper_mark_eV": -1.9}, "C 2p": {"electrons_per_atom": 3.3, "centre_eV": -4.54, "lower_mark_eV": -9.9, "upper_mark_eV": -1.7}}, "states_at_the_fermi_level_per_eV_per_atom": 0.34, "mean_states_per_eV_per_atom_in_ranges_from_the_fermi_level": {"−1.5 to 0 eV": 0.21, "−0.3 to 0 eV": 0.3, "0 to 0.3 eV": 0.4, "0 to 1.5 eV": 0.37}, "shares_at_the_fermi_level_percent": {"La 5d": 27, "Pt 5d": 26, "B 2p": 20, "C 2p": 6, "La 4f": 4, "the rest": 18}, "states_at_the_fermi_level_per_eV_per_atom_of_its_element": {"La 5d": 0.54, "La 4f": 0.087, "Pt 5d": 0.26, "B 2p": 0.2, "C 2p": 0.13}}, "structure": {"cell": {"a": 3.883, "c": 10.75}, "sites": [["La", "2a", 0, 0, 0], ["Pt", "4d", 0, 0.5, 0.25], ["B", "4e", 0, 0, 0.362], ["C", "2b", 0, 0, 0.5]], "relaxed_in": "r²SCAN", "starting_structure": "a calculated one from the Materials Project"}, "ground_state": {"method": "r²SCAN", "program": "our DFT code", "energy_above_hull_meV_per_atom": 20, "magnetic_order": "none"}, "notes_on_the_results": {"notes": ["Within 1.5 eV of the Fermi level the density of states, per eV and atom and averaged over about 0.1 eV, is highest (0.53) at +0.45 eV. It stays above half of that from −0.23 to +1.33 eV. Within 1.5 eV of the Fermi level it is lowest (0.15) at −1.00 eV."]}, "run_times": {"this_property": ["Our DFT code, r²SCAN single point with density of states (6 atoms, 10×10×10 k-mesh, 18×18×18 k-mesh for the density of states): 9 s on 16 vCPUs (AMD EPYC)."]}}